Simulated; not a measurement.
{"formula": "Cu6TaNbSe8", "space_group": "F-43m", "property": "point defect", "of": {"defect": "Ta on Nb's site"}, "method": {"name": "r²SCAN supercell at one k-point, searched from several starting structures in PBEsol, corrected for its size, and set against HSE06's band edges", "program": "VASP 6.6.1, with our DFT code for the band edges and the permittivity, and pydefect 0.10.1 for the correction"}, "notes": ["Where Ta has a partly filled d or f shell, its levels are less sure, since r²SCAN misplaces such a shell.", "An electron that might trap itself beside it wasn't sought. Only the nearest neighbours are listed, so longer bonds may be left out.", "The remaining notes are on the crystal's structure and ground state.", "r²SCAN puts Cu's and Ag's filled d levels too high, so such a compound's gap is typically 0.6 to 1.1 eV too narrow, and can close."], "values": {"host_band_gap_eV": 2.3, "stable_charges": [0], "transition_levels": [], "formation_energy_with_fermi_level_at_valence_band_top_eV": {"0": -0.07}, "formation_energy_with_fermi_level_in_mid_gap_eV": -0.07, "growth_for_these_energies": {"favours_the_defect": "most", "chemical_potentials_from_elements_at_0_K_eV": {"Ta": -3.58, "Nb": -3.65}, "in_equilibrium_with": ["solid Cu₃TaSe₄ from the Materials Project"]}}, "structure": {"cell": {"a": 11.33}, "sites": [["Cu", "24f", 0.2503, 0, 0], ["Ta", "4a", 0, 0, 0], ["Nb", "4b", 0.5, 0.5, 0.5], ["Se", "16e", 0.1245, 0.1245, 0.1245], ["Se", "16e", 0.6247, 0.6247, 0.6247]], "relaxed_in": "r²SCAN", "starting_structure": "a calculated one from the Materials Project"}, "ground_state": {"method": "r²SCAN", "program": "our DFT code", "energy_above_hull_meV_per_atom": 0, "magnetic_order": "none"}, "notes_on_the_results": {"notes": ["Charges from +2 to −2 were calculated, in a supercell of 64 atoms whose images lie 11.3 Å apart. There, at one mean-value k-point, away from Γ, VASP relaxed 15 defect structures with PBEsol, and then, with r²SCAN, the best at each charge that the defect held. A relaxation stops, often at its first step in the second functional, once it is predicted to gain under 4 meV more in the first or 8 meV in the second, and that gain is counted. One that runs out of steps may have up to 50 meV left. The size correction (after Kumagai and Oba) uses a static permittivity of 7.0.", "Aligned by the mean electrostatic potential, HSE06's valence-band top lies 0.51 eV below r²SCAN's, and its conduction-band bottom 0.17 eV above r²SCAN's, whose gap is 1.63 eV with the supercell's settings. These values leave out spin–orbit coupling, which narrows the ground state's gap by 0.02 eV. Unless it is said below, a deep level stays put while those edges move, so its depth changes by that edge's shift.", "The defect is neutral at every Fermi level, with no level in the gap.", "At a charge of 0, it has 4 Se at 2.45 Å and 6 Cu at 2.83 Å, where Nb had 4 Se at 2.45 Å and 6 Cu at 2.83 Å.", "When neutral it costs about nothing, so it mixes freely with the host."], "on_the_method": {"known_error": "This sort of defect wasn't checked systematically, but donors' levels deeper than 0.1 eV were 0.4 eV from measured ones on average, and anion vacancies' 0.6 eV; formation energies were 0.5 eV off for Schottky and Frenkel pairs, nearly all in halides, and a like calculation of neutral oxygen vacancies was 0.8 eV off."}}, "run_times": {"this_property": ["Our DFT code, r²SCAN single point (16 atoms, 3×3×3 k-mesh): 14 s on 4 vCPUs (AMD EPYC).", "Our DFT code, HSE06 single point with band energies (16 atoms, 3×3×3 k-mesh, bands at 1 k-point): 56 s on 16 vCPUs (AMD EPYC).", "Our DFT code, r²SCAN single point with band energies (16 atoms, 4×4×4 k-mesh, bands at 4 k-points): 25 s on 4 vCPUs (AMD EPYC).", "Our DFT code, r²SCAN DFPT Γ-point phonons, permittivity and Born charges with their ground state (16 atoms, 4×4×4 k-mesh, further k-points of its own for the field's response): 63 s on 16 vCPUs (AMD EPYC).", "pydefect, finite-size charge corrections, 13 runs: 2 to 4 s each on 4 vCPUs, summing to 32 s.", "Its runs, timed or not, include those on the perfect crystal, and any on an element, but not those behind its hull of competing phases."]}}